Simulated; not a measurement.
{"formula": "CsGeBr3", "space_group": "R3m", "property": "relaxed structure and ground state", "method": {"name": "optB86b-vdW", "program": "VASP 6.6.1", "in_general": "The crystal is relaxed with density functional theory in VASP, a plane-wave PAW code, using optB86b-vdW, a nonlocal van der Waals functional, with spin. DFT starts from a learned potential's guess (PET-MAD or PET-OMat) where that lies near the starting structure, and from the starting structure too where the guess goes far. A few collinear magnetic orders are tried wherever a moment survives, and the relaxation keeps the starting symmetry unless such an order lowers it. All this is at 0 K, for perfectly ordered crystals, without zero-point energy, spin–orbit coupling or a Hubbard U. VASP gives the energies, forces and stresses, and our own optimiser moves the atoms and the cell, with the stress corrected for the finite cutoff."}, "values": {"volume_Å3_per_atom": 34.53, "density_g_per_cm3": 4.28, "formation_energy_eV_per_atom": -1.17, "band_gap_eV": 0.83, "least_direct_gap_eV": 0.83, "magnetic_order": "none"}, "structure": {"cell": {"a": 7.824, "c": 9.77}, "sites": [["Cs", "3a", 0, 0, 0], ["Ge", "3a", 0, 0, 0.4794], ["Br", "9b", 0.1635, 0.8365, 0.3395]], "relaxed_in": "optB86b-vdW", "starting_structure": "a calculated one from the Materials Project", "before_relaxation": {"space_group": "R3m", "cell": {"a": 7.939, "c": 10.005}, "sites": [["Cs", "3a", 0, 0, 0], ["Ge", "3a", 0, 0, 0.4758], ["Br", "9b", 0.1589, 0.8411, 0.3452]]}}, "notes_on_the_results": {"notes": ["Relaxed CsGeBr₃: space group R3m, 5 atoms in the primitive cell, 34.53 Å³ per atom, 4.28 g/cm³", "Neighbours: Cs has 12 Br (6 at 3.91, 3 at 3.94 and 3 at 3.99 Å) [CsBr₁₂ cuboctahedron]. Ge has 6 Br (3 at 2.60 and 3 at 2.98 Å). Br has 2 Ge at 2.60 and 2.98 Å (172° apart) and 4 Cs (2 at 3.91, 1 at 3.94 and 1 at 3.99 Å).", "Formation energy: −1.170 eV per atom, from bcc Cs (space group Im-3m), Ge (space group Fd-3m) and solid Br₂ (space group Cmce).", "Magnetism: no moments survive from a start with parallel spins.", "Band gap (optB86b-vdW): 0.83 eV, direct, at the zone-boundary point k = (0, 0, 1.5). Here k is in the reciprocal axes of the conventional cell."]}, "run_times": {"this_calculation": ["VASP, optB86b-vdW single point, 2 runs (5 atoms): 26 s (108 k-points) and 34 s (32 k-points, spin-polarised, light settings) on 16 vCPUs.", "The learned potential PET-OMat, finite-difference Hessian to precondition DFT's relaxation, 2 runs (5 atoms): 11 to 15 s each on 4 vCPUs (AMD EPYC).", "VASP, optB86b-vdW relaxation, 2 runs (5 atoms, 4 steps): 72 s (54 k-points) and 81 s (32 k-points) on 16 vCPUs (Intel Xeon).", "VASP, optB86b-vdW single point with band energies (5 atoms, 54 k-points, bands at 87 k-points): 50 s on 16 vCPUs (AMD EPYC).", "Together these used 72 vCPU-minutes."]}}